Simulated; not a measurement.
{"formula": "Na6O(AsO4)Cl", "space_group": "F-43m", "property": "orbital make-up of the electronic states", "method": {"name": "r²SCAN, with Löwdin's projections of the states", "program": "our DFT code", "known_error": "In our tests on 61 crystals, our DFT code and VASP agreed within 0.05 eV on a centre and 1 point on a share nine times in ten, but another choice of orbitals often changes a share by 10 to 60% of itself, and typically moves a centre by 0.1 eV, or by 0.3 for an early metal's d and 0.7 for a metal's p."}, "notes": ["Our DFT code projects the states on free atoms' orbitals, made orthogonal by Löwdin's method, and our own script averages over energy, so counts and shares are approximate.", "A shell's centre is the mean energy of the middle 80% of its filled states, over all its element's atoms, and its marks are the means around their 10% and 90% points. Its count includes its share of the bonds, so a formally empty shell has one too.", "What a shell has below the lowest energy that is counted, as in the 2s bands of N, O and F, is left out, so its count can be short.", "Energies are from the valence-band top, and states are counted down to −12 eV, or −17 for As 4s. A shell may have gaps between its marks, so its centre is a mean and needn't be a level. Weight in a distant band can pull a mark far out, and the centre too.", "The shares of the highest filled and the lowest empty state are means over any states that are degenerate with them. Those within 0.3 eV can differ, since a flatter band nearby can outweigh that state.", "The remaining notes are on the crystal's structure and ground state.", "The gap in r²SCAN is typically 20 to 30% too narrow, by our tests."], "caution": "Some of these results are doubtful; see the notes after them.", "values": {"filled_shells": {"As 4s": {"electrons_per_atom": 0.5, "centre_eV": -8.83, "lower_mark_eV": -8.9, "upper_mark_eV": -8.8}, "As 4p": {"electrons_per_atom": 1.2, "centre_eV": -5.33, "lower_mark_eV": -5.4, "upper_mark_eV": -4.8}, "O 2p": {"electrons_per_atom": 5.2, "centre_eV": -2.45, "lower_mark_eV": -5.6, "upper_mark_eV": 0.0}, "Cl 3p": {"electrons_per_atom": 5.7, "centre_eV": -2.36, "lower_mark_eV": -3.0, "upper_mark_eV": -2.1}}, "shares_within_0.3_eV_of_the_valence_band_top_percent": {"O 2p": 91, "Cl 3p": 1, "the rest": 8}, "shares_within_0.3_eV_of_the_conduction_band_bottom_percent": {"O 2p": 8, "As 4s": 5, "Cl 3p": 1, "the rest": 86}, "shares_of_the_highest_filled_state_percent": {"O 2p": 92, "Cl 3p": 2, "the rest": 6}, "shares_of_the_lowest_empty_state_percent": {"O 2p": 6, "As 4s": 5, "the rest": 89}}, "structure": {"cell": {"a": 9.506}, "sites": [["Na", "24f", 0.235, 0, 0], ["As", "4c", 0.25, 0.25, 0.25], ["O", "4a", 0, 0, 0], ["O", "16e", 0.353, 0.353, 0.353], ["Cl", "4d", 0.75, 0.75, 0.75]], "relaxed_in": "r²SCAN", "starting_structure": "a calculated one, made by putting other elements into a structure from the Materials Project or the Crystallography Open Database and relaxing it with the learned potential PET-OMat"}, "ground_state": {"method": "r²SCAN", "program": "our DFT code", "energy_above_hull_meV_per_atom": 19, "magnetic_order": "none"}, "notes_on_the_results": {"notes": ["The rest of the states lies in shells that aren't named, such as most elements' outer s, or in no orbital, as between the atoms. At the conduction-band bottom it is so large that the named shells are a poor description. Most metals' empty p shells aren't projected on, so their neighbours' counts and shares take in part of that weight."]}, "run_times": {"this_property": ["Our DFT code, r²SCAN single point with density of states (13 atoms, 5×5×5 k-mesh, 10×10×10 k-mesh for the density of states): 16 s on 16 vCPUs (Intel Xeon)."]}}